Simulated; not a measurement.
{"formula": "Sc2CrHfS6", "space_group": "R3", "property": "relaxed structure and formation energy", "method": {"name": "r²SCAN", "program": "dft", "known_error": "On compounds other than oxides and halides in our tests, it missed measured formation enthalpies by 0.06 eV per atom and volumes by 1.6% on average. Its competing phases and elements may have used any of our builds. Put on one zero, their energies agreed within 0.13 meV per atom in nine of ten, but about one magnetic run in fifty ended in another state."}, "notes": ["A learned potential took the relaxation's first steps, and DFT finished it. No distortion of lower symmetry was looked for, except any that an order of spins or orbitals brings, so the crystal may be unstable against one.", "The values with spin–orbit coupling rest on a further run, with no atom moved and the spins started along c. All the others leave it out.", "The hull is built from a list of measured and predicted phases of these elements, in the same method. Most of those were relaxed by a learned potential and then loosely by DFT, which in a few left the potential's cell as it was.", "In our tests the cohesive energies of 22 transition metals missed by 0.4 eV per atom on average, and a compound carries its elements' errors in proportion.", "A label such as Sc1 counts that element's sites, in the structure's order.", "Our list of phases has no other structure of this formula, so none was compared.", "Its gap is called direct or indirect in the zone of the magnetic cell, which is twice as large as the crystal's primitive cell and folds its bands.", "r²SCAN can choose the wrong magnetic order, or give one to a crystal that really has none.", "r²SCAN puts the magnetic metals Cr, Fe and Co too low in energy beside many of their compounds, so this crystal's energy above the hull may be too high."], "caution": "Some of these results are doubtful; see the notes after them.", "values": {"formation_energy_eV_per_atom": -1.76, "energy_above_hull_meV_per_atom": 59, "cohesive_energy_eV_per_atom": 5.32, "band_gap_eV": 0.35, "gap_is_direct": false, "least_direct_gap_eV": 0.43, "density_g_per_cm3": 4.14, "volume_Å3_per_atom": 20.54, "magnetic_order": "antiferromagnetic", "kind_of_order_is_decided_in_this_method": false, "net_moment_μB_per_formula_unit": 0.0, "formation_energy_with_spin_orbit_eV_per_atom": -1.759, "band_gap_with_spin_orbit_eV": 0.34, "dimensions_of_bonding": 3, "is_polar": true, "nearest_neighbours_Å": {"Cr–S": 2.5, "Hf–S": 2.51, "Sc–S": 2.55}, "neighbours": {"Sc1": "6 S (3 at 2.55 and 3 at 2.61 Å) [ScS₆ octahedron, angles 82 to 98°]", "Sc2": "6 S (3 at 2.56 and 3 at 2.61 Å) [ScS₆ octahedron, angles 83 to 99°]", "Cr": "6 S (3 at 2.50 and 3 at 2.57 Å) [CrS₆ octahedron, angles 84 to 97°]", "Hf": "6 S (3 at 2.51 and 3 at 2.58 Å) [HfS₆ octahedron, angles 84 to 96°]", "S1": "1 Cr at 2.50 Å, 2 Sc at 2.55 and 2.61 Å and 1 Hf at 2.58 Å", "S2": "1 Hf at 2.51 Å, 2 Sc at 2.56 and 2.61 Å and 1 Cr at 2.57 Å"}, "shortest_distances_of_other_pairs_Å": {"Sc–Hf": 3.32, "Sc–Cr": 3.33}, "lowest_mixture_of_other_formulas": [{"formula": "Sc2S3", "space_group": "Fddd", "share_of_atoms": 0.5, "formation_energy_eV_per_atom": -2.197, "structure_is_from": "the Materials Project"}, {"formula": "HfS2", "space_group": "P-3m1", "share_of_atoms": 0.3, "formation_energy_eV_per_atom": -1.804, "structure_is_from": "the Materials Project"}, {"formula": "Cr5S6", "space_group": "P-31c", "share_of_atoms": 0.183, "formation_energy_eV_per_atom": -0.976, "structure_is_from": "the Materials Project"}, {"formula": "Cr", "share_of_atoms": 0.017}], "energy_above_that_mixture_meV_per_atom": 59}, "structure": {"cell": {"a": 6.374, "c": 17.517}, "sites": [["Sc", "3a", 0, 0, 0], ["Sc", "3a", 0, 0, 0.4992], ["Cr", "3a", 0, 0, 0.1902], ["Hf", "3a", 0, 0, 0.6889], ["S", "9b", 0.0245, 0.3511, 0.262], ["S", "9b", 0.0278, 0.6773, 0.7632]], "relaxed_in": "r²SCAN", "before_relaxation": {"source": "a calculated one from the Alexandria database", "space_group": "R3", "cell": {"a": 6.355, "c": 17.531}, "sites": [["Sc", "3a", 0, 0, 0], ["Sc", "3a", 0, 0, 0.4991], ["Cr", "3a", 0, 0, 0.1879], ["Hf", "3a", 0, 0, 0.6875], ["S", "9b", 0.0245, 0.3459, 0.2617], ["S", "9b", 0.0303, 0.6795, 0.7641]]}}, "notes_on_the_results": {"notes": ["Through its 6 S, Sc1 shares a face with 1 Cr, edges with 3 Hf, and corners with 6 Sc (Sc–S–Sc 131 to 132°) and 3 Cr. Through its 6 S, Sc2 shares a face with 1 Hf, edges with 3 Cr, and corners with 6 Sc (Sc–S–Sc 131 to 132°) and 3 Hf. Through its 6 S, Cr shares a face with 1 Sc, edges with 3 Sc, and corners with 3 Sc and 6 Hf. Through its 6 S, Hf shares a face with 1 Sc, edges with 3 Sc, and corners with 3 Sc and 6 Cr.", "The formation energy is relative to hcp Sc (ferromagnetic in r²SCAN, unlike the real metal; the moments lower that metal by about 40 meV per Sc atom), antiferromagnetic bcc Cr, hcp Hf and orthorhombic S₈.", "The magnetic order is undecided, since the lowest states are too close to rank with confidence.", "In its magnetic order, a distortion strains the crystal by up to 2.1% and shifts atoms by up to 0.08 Å, which is averaged out in the structure that is given. Before that averaging, Cr has 6 S at 2.46 to 2.72 Å.", "Without a U, the gap in r²SCAN of a compound with moments on an open d shell can be several times too narrow."]}, "run_times": {"relaxation_and_ground_state": ["The learned potential PET-OMat, first guess at the structure, which DFT may not use (10 atoms): 13 s on 4 vCPUs (AMD EPYC).", "r²SCAN single point, 2 runs (10 atoms, spin-polarised): 13 s (4×4×4 k-mesh) and 14 s (98 k-points, light settings) on 4 vCPUs (AMD EPYC).", "r²SCAN single point, 13 runs (spin-polarised): from 9 s (10 atoms, 6×6×6 k-mesh, light settings) to 3.8 min (40 atoms, 128 k-points, light settings) on 16 vCPUs (AMD EPYC), summing to 11 min.", "r²SCAN relaxation, 3 runs (spin-polarised): from 22 s (10 atoms, 6×6×6 k-mesh, 6 steps) to 3.1 min (20 atoms, 108 k-points, 11 steps) on 16 vCPUs (AMD EPYC), summing to 4.9 min.", "r²SCAN single point with band energies, 4 runs (20 atoms, spin-polarised): from 24 s (32 k-points, bands at 16 k-points) to 2.8 min (256 k-points, bands at 112 k-points) on 16 vCPUs (AMD EPYC), summing to 7.2 min.", "r²SCAN+SOC single point with band energies (20 atoms, 32 k-points, bands at 16 k-points): 49 s on 16 vCPUs (AMD EPYC).", "Together these used 6.4 vCPU-hours."]}}